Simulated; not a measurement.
{"series": "HfO2 with 2 X on cation sites and 2 N on anion sites, in a cell of 32 formula units, stress-free", "what_changes": "the element X", "about": "These values are gathered from the members' own records, and the series may have further members that aren't given here. A pair of members is compared in the methods that have both. The methods disagree on it if two put it in opposite orders, each by more than any stated margin, and it's otherwise too close to tell if one is within that margin. Signs are counted likewise. A percentage is null where the mean size is within the margin. Agreement between methods doesn't show that they're right.", "quantities": [{"quantity": "the monoclinic (P2₁/c) phase's energy over the polar phase's, in meV per formula unit", "methods_and_checks": ["DFT, from structures that the learned potential PET-MAD proposed. Each semilocal functional has its own relaxations, and any other method is a single point on those of r²SCAN+rVV10. The nearest checks against measurements follow, for r²SCAN+rVV10. The tetragonal phase's energy over the monoclinic's at 0 K, against the heats of that change in hot HfO2 and ZrO2: 28% too high on 2 values (mark 30%); the change is 98% off. This missed our marks. Whether the dopants with which one lab found a high remanent polarisation (Y, La, Sr, Ba, Nd, Sm and Er) favour polar over monoclinic HfO2, at 6.25%, more than those with a low one (Al, Ga, In, Mg, Co and Ni): 42 of 42 pairs go the right way. This met our marks. The order within either group wasn't tested. Which way HfO2's phases move with more Y, Sr, Ba, Mg or Ce, against experiment: 5 of 6 go the right way. This met our marks. The wrong one is Mg's."], "members": [{"member": "Nb", "r²SCAN+rVV10": -52.7, "r²SCAN": -69.6, "PBEsol": -69.3, "LDA": -59.1, "HSE06": -77.5}, {"member": "Ta", "r²SCAN+rVV10": -52.9, "r²SCAN": -70.2, "PBEsol": -69.3, "LDA": -58.9, "HSE06": -78.2}, {"member": "V", "r²SCAN+rVV10": -49.0, "r²SCAN": -64.7, "PBEsol": -65.9, "LDA": -54.6, "HSE06": -73.7}], "agreement": {"margin": 2.0, "all methods": {"on_each_member's_sign": {"agree": 3, "disagree": 0}, "on_each_pair's_order": {"agree": 2, "disagree": 0, "too_close_to_tell": 1}}, "r²SCAN against r²SCAN+rVV10": {"on_each_member's_sign": {"agree": 3, "disagree": 0}, "on_each_pair's_order": {"agree": 2, "disagree": 0, "too_close_to_tell": 1}, "mean_difference": -16.6, "mean_absolute_difference_as_percent_of_the_mean_size": 32.3, "mean_absolute_difference_in_changes_between_members_as_percent_of_their_mean_size": 41.0}, "PBEsol against r²SCAN+rVV10": {"on_each_member's_sign": {"agree": 3, "disagree": 0}, "on_each_pair's_order": {"agree": 2, "disagree": 0, "too_close_to_tell": 1}, "mean_difference": -16.6, "mean_absolute_difference_as_percent_of_the_mean_size": 32.3, "mean_absolute_difference_in_changes_between_members_as_percent_of_their_mean_size": 12.8}, "LDA against r²SCAN+rVV10": {"on_each_member's_sign": {"agree": 3, "disagree": 0}, "on_each_pair's_order": {"agree": 2, "disagree": 0, "too_close_to_tell": 1}, "mean_difference": -6.0, "mean_absolute_difference_as_percent_of_the_mean_size": 11.6, "mean_absolute_difference_in_changes_between_members_as_percent_of_their_mean_size": 20.5}, "HSE06 against r²SCAN+rVV10": {"on_each_member's_sign": {"agree": 3, "disagree": 0}, "on_each_pair's_order": {"agree": 2, "disagree": 0, "too_close_to_tell": 1}, "mean_difference": -24.9, "mean_absolute_difference_as_percent_of_the_mean_size": 48.4, "mean_absolute_difference_in_changes_between_members_as_percent_of_their_mean_size": 15.4}}}, {"quantity": "the tetragonal (P4₂/nmc) phase's energy over the polar phase's, in meV per formula unit", "methods_and_checks": ["DFT, from structures that the learned potential PET-MAD proposed. Each semilocal functional has its own relaxations, and any other method is a single point on those of r²SCAN+rVV10. The nearest checks against measurements follow, for r²SCAN+rVV10. The tetragonal phase's energy over the monoclinic's at 0 K, against the heats of that change in hot HfO2 and ZrO2: 28% too high on 2 values (mark 30%); the change is 98% off. This missed our marks. Whether the dopants with which one lab found a high remanent polarisation (Y, La, Sr, Ba, Nd, Sm and Er) favour polar over monoclinic HfO2, at 6.25%, more than those with a low one (Al, Ga, In, Mg, Co and Ni): 42 of 42 pairs go the right way. This met our marks. The order within either group wasn't tested. Which way HfO2's phases move with more Y, Sr, Ba, Mg or Ce, against experiment: 5 of 6 go the right way. This met our marks. The wrong one is Mg's."], "members": [{"member": "Nb", "note": "Its own record lists a doubt. Of the Hf and Zr that could have eight bonds in the tetragonal cell, fewer keep them in r²SCAN (30%) and PBEsol (30%) than in r²SCAN+rVV10 (90%). So that cell has distorted there, and part of the difference between the functionals is one of structure.", "r²SCAN+rVV10": 70.3, "PBEsol": 63.7, "LDA": 62.1, "HSE06": 63.6}, {"member": "Ta", "note": "Its own record lists a doubt. The cell that is listed as tetragonal is so only on average. It has distorted with the cell's own period, and only 63% of the Hf and Zr that could have eight bonds keep them. An undistorted tetragonal phase would lie higher.", "r²SCAN+rVV10": 69.1, "r²SCAN": 63.3, "PBEsol": 62.5, "LDA": 65.0, "HSE06": 59.7}, {"member": "V", "r²SCAN+rVV10": 37.6, "r²SCAN": 37.4, "PBEsol": 34.3, "LDA": 34.0, "HSE06": 35.1}]}, {"quantity": "the polar phase's gap, in eV", "methods_and_checks": ["DFT, from structures that the learned potential PET-MAD proposed. Each semilocal functional has its own relaxations, and any other method is a single point on those of r²SCAN+rVV10. The gap counts a defect's level. The nearest checks against measurements follow. The HSE06 gap, against a film of Hf0.5Zr0.5O2: 6% too high on 1 value (mark 10%). This met our marks."], "members": [{"member": "Nb", "r²SCAN+rVV10": 3.56, "r²SCAN": 3.58, "PBEsol": 3.16, "LDA": 3.15, "HSE06": 4.56}, {"member": "Ta", "r²SCAN+rVV10": 4.01, "r²SCAN": 4.03, "PBEsol": 3.54, "LDA": 3.51, "HSE06": 5.03}, {"member": "V", "r²SCAN+rVV10": 2.31, "r²SCAN": 2.34, "PBEsol": 1.98, "LDA": 2.09, "HSE06": 3.69}], "agreement": {"margin": 0.03, "all methods": {"on_each_member's_sign": {"agree": 3, "disagree": 0}, "on_each_pair's_order": {"agree": 3, "disagree": 0}}, "r²SCAN against r²SCAN+rVV10": {"on_each_member's_sign": {"agree": 3, "disagree": 0}, "on_each_pair's_order": {"agree": 3, "disagree": 0}, "mean_difference": 0.0233, "mean_absolute_difference_as_percent_of_the_mean_size": 0.7, "mean_absolute_difference_in_changes_between_members_as_percent_of_their_mean_size": 0.6}, "PBEsol against r²SCAN+rVV10": {"on_each_member's_sign": {"agree": 3, "disagree": 0}, "on_each_pair's_order": {"agree": 3, "disagree": 0}, "mean_difference": -0.4, "mean_absolute_difference_as_percent_of_the_mean_size": 12.1, "mean_absolute_difference_in_changes_between_members_as_percent_of_their_mean_size": 8.2}, "LDA against r²SCAN+rVV10": {"on_each_member's_sign": {"agree": 3, "disagree": 0}, "on_each_pair's_order": {"agree": 3, "disagree": 0}, "mean_difference": -0.377, "mean_absolute_difference_as_percent_of_the_mean_size": 11.4, "mean_absolute_difference_in_changes_between_members_as_percent_of_their_mean_size": 16.5}, "HSE06 against r²SCAN+rVV10": {"on_each_member's_sign": {"agree": 3, "disagree": 0}, "on_each_pair's_order": {"agree": 3, "disagree": 0}, "mean_difference": 1.13, "mean_absolute_difference_as_percent_of_the_mean_size": 34.4, "mean_absolute_difference_in_changes_between_members_as_percent_of_their_mean_size": 22.4}}}, {"quantity": "the barrier to uniform reversal by the tetragonal structure, in meV per formula unit", "methods_and_checks": ["DFT, from structures that the learned potential PET-MAD proposed. Each semilocal functional has its own relaxations, and any other method is a single point on those of r²SCAN+rVV10. A barrier is its top over the starting state, so it leaves out the larger climb from any lower structure on the way. Barriers have no measured values. The nearest checks against measurements follow, for r²SCAN+rVV10. The steepest slope of a uniform reversal's energy against its polarisation, on the route where it's least, against the coercive fields along c of (111) HfO2 films with Ce, Y or Zr: 7.7 times as large on 5 values (mark 50%). This missed our marks. Films switch by nuclei and moving walls."], "members": [{"member": "Nb", "r²SCAN+rVV10": 76.3, "r²SCAN": 72.5, "PBEsol": 73.5, "LDA": 75.5, "HSE06": 67.6}, {"member": "Ta", "r²SCAN+rVV10": 82.6, "r²SCAN": 78.8, "PBEsol": 78.5, "LDA": 80.9, "HSE06": 74.4}, {"member": "V", "r²SCAN+rVV10": 75.6, "r²SCAN": 72.9, "PBEsol": 70.8, "LDA": 77.1, "HSE06": 71.2}], "agreement": {"margin": 2.0, "all methods": {"on_each_member's_sign": {"agree": 3, "disagree": 0}, "on_each_pair's_order": {"agree": 2, "disagree": 1}}, "r²SCAN against r²SCAN+rVV10": {"on_each_member's_sign": {"agree": 3, "disagree": 0}, "on_each_pair's_order": {"agree": 2, "disagree": 0, "too_close_to_tell": 1}, "mean_difference": -3.43, "mean_absolute_difference_as_percent_of_the_mean_size": 4.4, "mean_absolute_difference_in_changes_between_members_as_percent_of_their_mean_size": 15.7}, "PBEsol against r²SCAN+rVV10": {"on_each_member's_sign": {"agree": 3, "disagree": 0}, "on_each_pair's_order": {"agree": 2, "disagree": 0, "too_close_to_tell": 1}, "mean_difference": -3.9, "mean_absolute_difference_as_percent_of_the_mean_size": 5.0, "mean_absolute_difference_in_changes_between_members_as_percent_of_their_mean_size": 28.6}, "LDA against r²SCAN+rVV10": {"on_each_member's_sign": {"agree": 3, "disagree": 0}, "on_each_pair's_order": {"agree": 2, "disagree": 0, "too_close_to_tell": 1}, "mean_difference": -0.333, "mean_absolute_difference_as_percent_of_the_mean_size": 1.7, "mean_absolute_difference_in_changes_between_members_as_percent_of_their_mean_size": 45.7}, "HSE06 against r²SCAN+rVV10": {"on_each_member's_sign": {"agree": 3, "disagree": 0}, "on_each_pair's_order": {"agree": 2, "disagree": 0, "too_close_to_tell": 1}, "mean_difference": -7.1, "mean_absolute_difference_as_percent_of_the_mean_size": 9.1, "mean_absolute_difference_in_changes_between_members_as_percent_of_their_mean_size": 61.4}}}, {"quantity": "the barrier to uniform reversal across the cation planes, in meV per formula unit", "methods_and_checks": ["DFT, from structures that the learned potential PET-MAD proposed. Each semilocal functional has its own relaxations, and any other method is a single point on those of r²SCAN+rVV10. A barrier is its top over the starting state, so it leaves out the larger climb from any lower structure on the way. Barriers have no measured values. The nearest checks against measurements follow, for r²SCAN+rVV10. The steepest slope of a uniform reversal's energy against its polarisation, on the route where it's least, against the coercive fields along c of (111) HfO2 films with Ce, Y or Zr: 7.7 times as large on 5 values (mark 50%). This missed our marks. Films switch by nuclei and moving walls."], "members": [{"member": "Nb", "r²SCAN+rVV10": 162.4, "r²SCAN": 174.6, "PBEsol": 163.4, "LDA": 161.7, "HSE06": 190.9}, {"member": "Ta", "r²SCAN+rVV10": 165.1, "r²SCAN": 176.9, "PBEsol": 166.2, "LDA": 164.7, "HSE06": 193.8}, {"member": "V", "r²SCAN+rVV10": 149.5, "r²SCAN": 165.3, "PBEsol": 148.5, "LDA": 141.1, "HSE06": 181.1}], "agreement": {"margin": 2.0, "all methods": {"on_each_member's_sign": {"agree": 3, "disagree": 0}, "on_each_pair's_order": {"agree": 3, "disagree": 0}}, "r²SCAN against r²SCAN+rVV10": {"on_each_member's_sign": {"agree": 3, "disagree": 0}, "on_each_pair's_order": {"agree": 3, "disagree": 0}, "mean_difference": 13.3, "mean_absolute_difference_as_percent_of_the_mean_size": 8.3, "mean_absolute_difference_in_changes_between_members_as_percent_of_their_mean_size": 25.6}, "PBEsol against r²SCAN+rVV10": {"on_each_member's_sign": {"agree": 3, "disagree": 0}, "on_each_pair's_order": {"agree": 3, "disagree": 0}, "mean_difference": 0.367, "mean_absolute_difference_as_percent_of_the_mean_size": 0.6, "mean_absolute_difference_in_changes_between_members_as_percent_of_their_mean_size": 13.5}, "LDA against r²SCAN+rVV10": {"on_each_member's_sign": {"agree": 3, "disagree": 0}, "on_each_pair's_order": {"agree": 3, "disagree": 0}, "mean_difference": -3.17, "mean_absolute_difference_as_percent_of_the_mean_size": 2.0, "mean_absolute_difference_in_changes_between_members_as_percent_of_their_mean_size": 51.3}, "HSE06 against r²SCAN+rVV10": {"on_each_member's_sign": {"agree": 3, "disagree": 0}, "on_each_pair's_order": {"agree": 3, "disagree": 0}, "mean_difference": 29.6, "mean_absolute_difference_as_percent_of_the_mean_size": 18.6, "mean_absolute_difference_in_changes_between_members_as_percent_of_their_mean_size": 19.9}}}, {"quantity": "the barrier on the lowest free path found, in meV per formula unit", "methods_and_checks": ["DFT, from structures that the learned potential PET-MAD proposed. Each semilocal functional has its own relaxations, and any other method is a single point on those of r²SCAN+rVV10. A barrier is its top over the starting state, so it leaves out the larger climb from any lower structure on the way. On a free path the rows of atoms needn't reverse in step, so its barrier depends on the cell's size. The main method is r²SCAN+rVV10. The other methods have only the saddle that is highest in the main one. Barriers have no measured values. The nearest checks against measurements follow, for r²SCAN+rVV10. The steepest slope of a uniform reversal's energy against its polarisation, on the route where it's least, against the coercive fields along c of (111) HfO2 films with Ce, Y or Zr: 7.7 times as large on 5 values (mark 50%). This missed our marks. Films switch by nuclei and moving walls."], "members": [{"member": "Nb", "r²SCAN+rVV10": 62.3, "PBEsol": 59.9, "LDA": 59.4}, {"member": "Ta", "r²SCAN+rVV10": 62.0, "PBEsol": 59.9, "LDA": 59.7}, {"member": "V", "note": "Its own record lists a doubt. On the free path HSE06 has only a point at the r²SCAN+rVV10 top, and is much lower there. Its own top may lie elsewhere on that path and be higher. The free path's top lies at 1.13 eV a cell in PET-MAD and 1.95 in r²SCAN+rVV10, where an atom has moved 0.23 Å from the path. So the search is a poor guide here, and it wasn't tested that this saddle still joins the two states.", "r²SCAN+rVV10": 60.8, "r²SCAN": 39.5, "PBEsol": 59.3, "LDA": 48.8, "HSE06": 27.6}]}, {"quantity": "the polarisation that reverses by the tetragonal structure, in μC/cm²", "methods_and_checks": ["DFT, from structures that the learned potential PET-MAD proposed. Each semilocal functional has its own relaxations, and any other method is a single point on those of r²SCAN+rVV10. The nearest checks against measurements follow, for r²SCAN+rVV10. The polarisation by the tetragonal route, against spontaneous ones inferred from Y-doped HfO2 films: 12% off on 3 values (mark 20%). This met our marks. That polarisation, against √3 times the remanent one of (111) HfO2 films with Ce, Y or Zr: 2.1 times as large on 5 values (mark 20%); the changes are 46% off; 2 of 2 go the right way. This missed our marks. A remanent value counts only the part of a film that is polar and switches."], "members": [{"member": "Nb", "r²SCAN+rVV10": 53.6, "r²SCAN": 51.4, "PBEsol": 54.1, "LDA": 56.7}, {"member": "Ta", "r²SCAN+rVV10": 53.8, "r²SCAN": 51.7, "PBEsol": 54.2, "LDA": 56.7}, {"member": "V", "r²SCAN+rVV10": 49.9, "r²SCAN": 47.4, "PBEsol": 50.6, "LDA": 54.8}], "agreement": {"margin": 0.3, "all methods": {"on_each_member's_sign": {"agree": 3, "disagree": 0}, "on_each_pair's_order": {"agree": 2, "disagree": 0, "too_close_to_tell": 1}}, "r²SCAN against r²SCAN+rVV10": {"on_each_member's_sign": {"agree": 3, "disagree": 0}, "on_each_pair's_order": {"agree": 2, "disagree": 0, "too_close_to_tell": 1}, "mean_difference": -2.27, "mean_absolute_difference_as_percent_of_the_mean_size": 4.3, "mean_absolute_difference_in_changes_between_members_as_percent_of_their_mean_size": 10.3}, "PBEsol against r²SCAN+rVV10": {"on_each_member's_sign": {"agree": 3, "disagree": 0}, "on_each_pair's_order": {"agree": 2, "disagree": 0, "too_close_to_tell": 1}, "mean_difference": 0.533, "mean_absolute_difference_as_percent_of_the_mean_size": 1.0, "mean_absolute_difference_in_changes_between_members_as_percent_of_their_mean_size": 7.7}, "LDA against r²SCAN+rVV10": {"on_each_member's_sign": {"agree": 3, "disagree": 0}, "on_each_pair's_order": {"agree": 2, "disagree": 0, "too_close_to_tell": 1}, "mean_difference": 3.63, "mean_absolute_difference_as_percent_of_the_mean_size": 6.9, "mean_absolute_difference_in_changes_between_members_as_percent_of_their_mean_size": 51.3}}}, {"quantity": "the polarisation that reverses across the cation planes, in μC/cm²", "methods_and_checks": ["DFT, from structures that the learned potential PET-MAD proposed. Each semilocal functional has its own relaxations, and any other method is a single point on those of r²SCAN+rVV10. The nearest checks against measurements follow, for r²SCAN+rVV10. The polarisation by the tetragonal route, against spontaneous ones inferred from Y-doped HfO2 films: 12% off on 3 values (mark 20%). This met our marks. That polarisation, against √3 times the remanent one of (111) HfO2 films with Ce, Y or Zr: 2.1 times as large on 5 values (mark 20%); the changes are 46% off; 2 of 2 go the right way. This missed our marks. A remanent value counts only the part of a film that is polar and switches."], "members": [{"member": "Nb", "r²SCAN+rVV10": 67.6, "r²SCAN": 68.9, "PBEsol": 67.3, "LDA": 67.0}, {"member": "Ta", "r²SCAN+rVV10": 67.9, "r²SCAN": 69.2, "PBEsol": 67.6, "LDA": 67.3}, {"member": "V", "r²SCAN+rVV10": 71.6, "r²SCAN": 73.8, "PBEsol": 71.2, "LDA": 67.9}], "agreement": {"margin": 0.3, "all methods": {"on_each_member's_sign": {"agree": 3, "disagree": 0}, "on_each_pair's_order": {"agree": 2, "disagree": 0, "too_close_to_tell": 1}}, "r²SCAN against r²SCAN+rVV10": {"on_each_member's_sign": {"agree": 3, "disagree": 0}, "on_each_pair's_order": {"agree": 2, "disagree": 0, "too_close_to_tell": 1}, "mean_difference": 1.6, "mean_absolute_difference_as_percent_of_the_mean_size": 2.3, "mean_absolute_difference_in_changes_between_members_as_percent_of_their_mean_size": 22.5}, "PBEsol against r²SCAN+rVV10": {"on_each_member's_sign": {"agree": 3, "disagree": 0}, "on_each_pair's_order": {"agree": 2, "disagree": 0, "too_close_to_tell": 1}, "mean_difference": -0.333, "mean_absolute_difference_as_percent_of_the_mean_size": 0.5, "mean_absolute_difference_in_changes_between_members_as_percent_of_their_mean_size": 2.5}, "LDA against r²SCAN+rVV10": {"on_each_member's_sign": {"agree": 3, "disagree": 0}, "on_each_pair's_order": {"agree": 2, "disagree": 0, "too_close_to_tell": 1}, "mean_difference": -1.63, "mean_absolute_difference_as_percent_of_the_mean_size": 2.4, "mean_absolute_difference_in_changes_between_members_as_percent_of_their_mean_size": 77.5}}}]}